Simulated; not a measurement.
{"formula": "Mn5Al8", "space_group": "I-43m", "property": "orbital make-up of the electronic states", "method": {"name": "r²SCAN, with Löwdin's projections of the states", "program": "our DFT code", "known_error": "In our tests on 61 crystals, our DFT code and VASP agreed within 0.05 eV on a centre and 1 point on a share nine times in ten, but another choice of orbitals often changes a share by 10 to 60% of itself, and typically moves a centre by 0.1 eV, or by 0.3 for an early metal's d and 0.7 for a metal's p."}, "notes": ["Our DFT code projects the states on free atoms' orbitals, made orthogonal by Löwdin's method, and our own script averages over energy, so counts and shares are approximate.", "A shell's centre is the mean energy of the middle 80% of its filled states, over all its element's atoms, and its marks are the means around their 10% and 90% points. Its count includes its share of the bonds, so a formally empty shell has one too.", "Energies are from the Fermi level, and states are counted down to −12 eV, or −17 for Al 3p. A shell may have gaps between its marks, so its centre is a mean and needn't be a level. Weight in a distant band can pull a mark far out, and the centre too.", "Densities of states are of both spins, and are converged to about 5%, except beside narrow peaks and in dips. Those at the Fermi level are averaged over about 0.1 eV, so beside a steep edge they take in its tail.", "The rest of the states lies in shells that aren't named, such as most elements' outer s, or in no orbital, as between the atoms. Most metals' empty p shells aren't projected on, so their neighbours' counts and shares take in part of that weight.", "The remaining notes are on the crystal's structure and ground state.", "r²SCAN can give a metal moments that are too large, or that the real one lacks, and can choose the wrong order.", "r²SCAN's large moments on Mn made several metals' volumes over 5% too large in our tests."], "values": {"filled_shells": {"Mn 3d": {"electrons_per_atom": 5.9, "centre_eV": -2.44, "lower_mark_eV": -4.3, "upper_mark_eV": -0.8}, "Al 3p": {"electrons_per_atom": 2.4, "centre_eV": -4.08, "lower_mark_eV": -8.1, "upper_mark_eV": -1.1}}, "states_at_the_fermi_level_per_eV_per_atom": 0.35, "mean_states_per_eV_per_atom_in_ranges_from_the_fermi_level": {"−1.5 to 0 eV": 0.52, "−0.3 to 0 eV": 0.32, "0 to 0.3 eV": 0.5, "0 to 1.5 eV": 0.45}, "shares_at_the_fermi_level_percent": {"Mn 3d": 61, "Al 3p": 24, "the rest": 15}, "states_at_the_fermi_level_per_eV_per_atom_of_its_element": {"Mn 3d": 0.56, "Al 3p": 0.14}}, "structure": {"cell": {"a": 9.038}, "sites": [["Mn", "8c", 0.1737, 0.1737, 0.1737], ["Mn", "12e", 0.3536, 0, 0], ["Al", "8c", 0.3926, 0.3926, 0.3926], ["Al", "24g", 0.1869, 0.1869, 0.4678]], "relaxed_in": "r²SCAN", "starting_structure": "a calculated one from the Alexandria database"}, "ground_state": {"method": "r²SCAN", "program": "our DFT code", "energy_above_hull_meV_per_atom": 11, "magnetic_order": "antiferromagnetic"}, "notes_on_the_results": {"notes": ["Within 1.5 eV of the Fermi level the density of states, per eV and atom and averaged over about 0.1 eV, is highest (0.78) at the upper end of that range. Within 1.5 eV of the Fermi level it is lowest (0.26) at −0.15 eV."]}, "run_times": {"this_property": ["Our DFT code, r²SCAN single point with density of states (52 atoms, 4×4×4 k-mesh, 8×8×8 k-mesh for the density of states, spin-polarised): 2.4 min on 16 vCPUs (AMD EPYC)."]}}